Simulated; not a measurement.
{"formula": "MgP2", "space_group": "P4_32_12", "property": "surface energy and band edges", "of": {"face": "(1 0 1)", "termination": "Mg (out of MgP), with P (out of MgP) at 0.24 Å and P at 0.96 Å beneath it as cut"}, "method": {"name": "r²SCAN on a slab, with HSE06 for the band edges that are marked so", "program": "dft", "known_error": "In our tests on ten faces, ionisation energies were on average 0.4 eV off in HSE06 and 0.8 in r²SCAN, and up to 1.1 and 1.7 too low (MgO), and seven faces' affinities 0.3 and 0.4 eV off on average, and up to 0.9 and 1.2; the surface energy is untested."}, "notes": ["The band edges are the crystal's own, and leave out the face's states in the gap.", "The cut isn't flat, but goes round some atoms.", "The cut breaks 9.3 Mg–P (2.56 to 2.60 Å) and 1.9 P–P (2.22 Å) bonds per nm², for the two new faces together.", "The slab is bare and stoichiometric. A learned potential (PET-OMat) chose its cut and starting positions, from which r²SCAN relaxed it, with its middle held. A reconstruction may have been missed.", "The remaining notes are on the crystal's structure and ground state.", "The gap in r²SCAN is typically 20 to 30% too narrow, by our tests."], "caution": "Some of these results are doubtful; see the notes after them.", "values": {"surface_energy_J_per_m2": 0.82, "ionisation_energy_eV": 5.15, "electron_affinity_eV": 3.48, "ionisation_energy_hse06_eV": 5.41, "electron_affinity_hse06_eV": 3.25, "gap_at_face_eV": 0.56, "filled_surface_states_above_valence_top_eV": 0.4, "empty_surface_states_below_conduction_bottom_eV": 0.7, "tensile_surface_stress_averaged_over_directions_N_per_m": 0.8, "outer_atoms_move_out_from_slab_middle_A": {"Mg": -1.6}}, "structure": {"cell": {"a": 5.31, "c": 19.639}, "sites": [["Mg", "8b", 0.1256, 0.3535, 0.1991], ["P", "8b", 0.0191, 0.0225, 0.6272], ["P", "8b", 0.196, 0.7199, 0.436]], "relaxed_in": "r²SCAN", "starting_structure": "a guess, made by putting other elements into another crystal's structure, and relaxing or resizing it with learned potentials", "slab": {"atoms": 72, "thickness_A": 15.4, "surface_cell": {"a": 5.31, "b": 20.34, "gamma": 90.0}}}, "ground_state": {"method": "r²SCAN", "program": "dft", "energy_above_hull_meV_per_atom": 60, "magnetic_order": "none"}, "notes_on_the_results": {"notes": ["Relaxing moves Mg atoms by up to 2.1 Å, so the values are of a face that has rearranged, and may no longer end as it was cut.", "Another cut of this face gives 0.85 J/m²."]}, "run_times": {"this_property": ["The learned potential PET-OMat, first guess at the structure, which DFT may not use (24 atoms): 13 s on 4 vCPUs (AMD EPYC).", "The learned potential PET-OMat, screening and relaxations of candidate slabs, 4 runs: from 2.1 min (at most 128 atoms, 1 face) to 11 min (at most 128 atoms, 13 faces) on 16 vCPUs (AMD EPYC), summing to 20 min.", "r²SCAN relaxation in a fixed cell, 13 runs (cell with vacuum): from 13 s (24 atoms, 16 k-points, 5 steps) to 2.2 min (72 atoms, 10 k-points, 13 steps) on 16 vCPUs (AMD EPYC), summing to 13 min.", "r²SCAN single point, 5 runs (24 atoms): from 20 s (9 k-points, cell with vacuum) to 49 s (84 k-points) on 4 vCPUs (AMD EPYC), summing to 2.6 min.", "r²SCAN single point, 15 runs: from 15 s (48 atoms, 8 k-points, cell with vacuum) to 2.0 min (72 atoms, 33 k-points, cell with vacuum) on 16 vCPUs (AMD EPYC), summing to 13 min.", "r²SCAN single point with band energies, 3 runs (cell with vacuum): from 59 s (48 atoms, 16 k-points, bands at 24 k-points) to 3.0 min (72 atoms, 33 k-points, bands at 13 k-points) on 16 vCPUs (AMD EPYC), summing to 6.1 min.", "r²SCAN single point with band energies, 2 runs (24 atoms, bands at 1 k-point): 13 s (16 k-points) and 15 s (18 k-points) on 4 vCPUs (AMD EPYC).", "HSE06 single point with band energies (24 atoms, 18 k-points, bands at 3 k-points): 46 s on 16 vCPUs (AMD EPYC).", "HSE06 single point, 5 runs (cell with vacuum): from 28 s (24 atoms, 9 k-points) to 5.5 min (48 atoms, 8 k-points) on 16 vCPUs (AMD EPYC), summing to 15 min.", "Together these used 18 vCPU-hours.", "These runs were for 5 cuts of its faces together."]}}